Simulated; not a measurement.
{"formula": "BaNb2O6", "space_group": "C222_1", "property": "core-level binding energy in X-ray photoemission", "of": {"line": "Nb 3d5/2"}, "method": {"name": "HSE06 without the valence electrons' spin–orbit coupling, with a core electron taken out of one atom in a supercell of 108 atoms, and the valence electrons relaxed (ΔSCF)", "program": "dft", "known_error": "In our tests without moments, this calculation in HSE06 put 15 measured lines of elements past Ti too low by 0.4 to 2.8 eV, so only differences between one element's crystals should be set against measurements."}, "notes": ["The hole leaves the supercell charged. The DFT code adds 0.37 eV for its periodic images, with the electrons' permittivity of 4.7 to 5.1 that it gives in r²SCAN.", "Counted from the valence band's top, an energy tells as much of that top as of the atom's charge, and a spectrum that is counted from the Fermi level would lie higher.", "The sites of Nb are numbered as the structure lists them, and a value without a site is the mean over its atoms.", "The energies are the calculation's own, with no measured line to set their scale. In the supercell, the DFT code's search for a lower state of the electrons was off. Satellites, vibrations and surfaces are left out.", "The remaining notes are on the crystal's structure and ground state.", "A real form can lie above another if it is made at high pressure or temperature. DFT can also misrank two forms, as r²SCAN puts rutile above anatase, and hcp Co above bcc.", "In a wide-gap oxide of Ti, V, Nb, Ta, Mo or W, the gap in r²SCAN is typically 0 to 15% below the measured edge of absorption, by our tests."], "structure": {"cell": {"a": 7.821, "b": 12.28, "c": 10.34}, "sites": [["Ba", "4b", 0, 0.0735, 0.25], ["Ba", "4b", 0, 0.6304, 0.25], ["Nb", "8c", 0.2284, 0.3617, 0.0722], ["Nb", "8c", 0.2318, 0.1431, 0.9228], ["O", "4a", 0.1979, 0, 0], ["O", "4a", 0.8089, 0, 0], ["O", "8c", -0.0003, 0.3799, 0.4649], ["O", "8c", -0.0021, 0.1589, 0.6146], ["O", "8c", 0.2197, 0.201, 0.3914], ["O", "8c", 0.2147, 0.4189, 0.25], ["O", "8c", 0.2191, 0.2035, 0.1078]], "relaxed_in": "r²SCAN", "starting_structure": "a measured one from the Crystallography Open Database"}, "values": {"binding_energy_from_the_valence_band_top_eV": 202.85, "binding_energy_from_the_valence_band_top_by_site_eV": {"Nb1": 202.86, "Nb2": 202.84}, "counted_from": "the valence band's top"}, "ground_state": {"method": "r²SCAN", "program": "dft", "energy_above_hull_meV_per_atom": 7, "magnetic_order": "none"}, "notes_on_the_results": {"notes": ["The same calculation in plain r²SCAN gives a mean of 204.61 eV. Part of that difference is the core's own, and alike in all of the element's crystals.", "The remaining notes are on the crystal's structure and ground state.", "The crystal lies 7 meV per atom above another structure of this formula, a measured one (COD 1534920) in space group P2_1/c."]}, "run_times": {"this_property": ["HSE06 single point (36 atoms, 12 k-points): 53 s on 16 vCPUs (AMD EPYC).", "r²SCAN DFPT permittivity and Born charges with their ground state (36 atoms, 24 k-points, further k-points of its own for the field's response): 58 s on 16 vCPUs (AMD EPYC).", "pydefect, image-charge correction: 2 s on 4 vCPUs (Intel Xeon).", "HSE06 ΔSCF core-level binding energy from a ground state and a spin-polarised core-hole run, 2 runs (108 atoms, 4 k-points): 31 to 43 min each on 32 vCPUs.", "r²SCAN single point (36 atoms, 12 k-points): 16 s on 4 vCPUs (AMD EPYC).", "r²SCAN ΔSCF core-level binding energy from a ground state and a spin-polarised core-hole run, 2 runs (108 atoms, 4 k-points): 2.5 to 2.7 min each on 16 vCPUs (AMD EPYC).", "Together these used 41 vCPU-hours."]}}